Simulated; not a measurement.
{"formula": "WO(PO4)", "space_group": "C2/c", "property": "orbital make-up of the electronic states", "method": {"name": "r²SCAN+U (U = 3 eV on W), with Löwdin's projections of the states", "program": "our DFT code", "known_error": "In our tests on eleven compounds of Cr to Ni, VASP's U, which acts on other orbitals than our DFT code's, gave the d states 1 to 9 points more of the valence edge, in one made the lowest empty state another band's, and moved the d states' centre up by up to 0.4 eV and the anion's p down by up to 0.6 in the five where those were compared, while another choice of orbitals often changes a share by 10 to 60% of itself."}, "notes": ["Our DFT code projects the states on free atoms' orbitals, made orthogonal by Löwdin's method, and our own script averages over energy, so counts and shares are approximate.", "A shell's centre is the mean energy of the middle 80% of its filled states, over all its element's atoms, and its marks are the means around their 10% and 90% points. Its count includes its share of the bonds, so a formally empty shell has one too.", "What a shell has below the lowest energy that is counted, as in the 2s bands of N, O and F, is left out, so its count can be short.", "Energies are from the valence-band top, and states are counted down to −12 eV. A shell may have gaps between its marks, so its centre is a mean and needn't be a level. Weight in a distant band can pull a mark far out, and the centre too.", "The U lowers the filled states of the shell that it acts on and raises the empty ones, so these figures depend on its size.", "The shares of the highest filled and the lowest empty state are means over any states that are degenerate with them. Those within 0.3 eV can differ, since a flatter band nearby can outweigh that state.", "The rest of the states lies in shells that aren't named, such as most elements' outer s, or in no orbital, as between the atoms. Most metals' empty p shells aren't projected on, so their neighbours' counts and shares take in part of that weight.", "These states are calculated without spin–orbit coupling, which would split W 5d.", "The remaining notes are on the crystal's structure and ground state.", "The gap in r²SCAN+U may be too narrow, but a U on Mo or W can also open a gap in a crystal that is really a metal.", "The magnetic orders were compared without spin–orbit coupling, which is strong on W, and can change which is lowest.", "r²SCAN+U can choose the wrong magnetic order, or give one to a crystal that really has none.", "A U can give moments to a compound with one d electron that really has none, as it does the metal SrVO₃, and VO₂, whose ions really pair."], "caution": "The crystal's structure or ground state is in some doubt; see the notes after the results.", "structure": {"cell": {"a": 7.436, "b": 7.293, "c": 7.34, "beta": 120.05}, "sites": [["W", "4a", 0, 0, 0], ["P", "4e", 0, 0.3836, 0.25], ["O", "4e", 0, 0.9372, 0.25], ["O", "8f", -0.0076, 0.2613, 0.0761], ["O", "8f", 0.1897, 0.5095, 0.3415]], "relaxed_in": "r²SCAN+U (U = 3 eV on W)", "starting_structure": "a calculated one from the Alexandria database"}, "values": {"filled_shells": {"W 5d": {"electrons_per_atom": 3.2, "centre_eV": -5.23, "lower_mark_eV": -8.8, "upper_mark_eV": -0.3}, "P 3p": {"electrons_per_atom": 1.0, "centre_eV": -7.01, "lower_mark_eV": -8.5, "upper_mark_eV": -3.7}, "O 2p": {"electrons_per_atom": 5.0, "centre_eV": -4.65, "lower_mark_eV": -8.3, "upper_mark_eV": -2.4}}, "shares_within_0.3_eV_of_the_valence_band_top_percent": {"W 5d": 53, "O 2p": 41, "P 3p": 2, "the rest": 4}, "shares_within_0.3_eV_of_the_conduction_band_bottom_percent": {"W 5d": 77, "O 2p": 19, "P 3p": 1, "the rest": 2}, "shares_of_the_highest_filled_state_percent": {"W 5d": 51, "O 2p": 43, "P 3p": 3, "the rest": 3}, "shares_of_the_lowest_empty_state_percent": {"W 5d": 79, "O 2p": 15, "P 3p": 3, "the rest": 3}}, "ground_state": {"method": "r²SCAN+U", "program": "our DFT code", "energy_above_hull_meV_per_atom": 15, "magnetic_order": "antiferromagnetic"}, "notes_on_the_results": {"notes": ["The remaining notes are on the crystal's structure and ground state.", "The crystal lies 15 meV per atom above another structure of this formula, one from the Materials Project in space group P2_12_12_1.", "The electrons with a U may settle in several states, and this is the lowest that a search found in this cell."]}, "run_times": {"this_property": ["Our DFT code, r²SCAN+U single point with density of states (28 atoms, 4×4×4 k-mesh, 648-point k-mesh for the density of states, spin-polarised): 1.9 min on 16 vCPUs (AMD EPYC)."]}}